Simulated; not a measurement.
{"formula": "Pd5Ga6", "space_group": "Immm", "property": "relaxed structure and formation energy", "method": {"name": "r²SCAN", "program": "dft", "known_error": "On alloys and other crystals with few anions or none in our tests, it missed measured formation enthalpies by 0.05 eV per atom and volumes by 1.5% on average. Its competing phases and elements may have used any of our builds. Put on one zero, their energies agreed within 0.13 meV per atom in nine of ten, but about one magnetic run in fifty ended in another state."}, "notes": ["A learned potential took the relaxation's first steps, and DFT finished it. No distortion of lower symmetry was looked for, except any that an order of spins or orbitals brings, so the crystal may be unstable against one.", "The hull is built from a list of measured and predicted phases of these elements, in the same method. Most of those were relaxed by a learned potential and then loosely by DFT, which in a few left the potential's cell as it was.", "In our tests the cohesive energies of 22 transition metals missed by 0.4 eV per atom on average, and a compound carries its elements' errors in proportion.", "The states at the Fermi level are averaged over about 0.1 eV.", "A label such as Pd1 counts that element's sites, in the structure's order.", "The formation energy is relative to fcc Pd (ferromagnetic in r²SCAN, unlike the real metal; the moments lower that metal by about 10 meV per Pd atom) and α-Ga.", "Our list of phases has no other structure of this formula, so none was compared."], "structure": {"cell": {"a": 4.271, "b": 6.219, "c": 12.662}, "sites": [["Pd", "2a", 0, 0, 0], ["Pd", "4i", 0, 0, 0.3284], ["Pd", "4j", 0.5, 0, 0.1669], ["Ga", "4h", 0, 0.2278, 0.5], ["Ga", "8l", 0, 0.2609, 0.1585]], "relaxed_in": "r²SCAN", "before_relaxation": {"source": "a calculated one from the Alexandria database", "space_group": "Immm", "cell": {"a": 4.34, "b": 6.246, "c": 12.86}, "sites": [["Pd", "2a", 0, 0, 0], ["Pd", "4i", 0, 0, 0.3296], ["Pd", "4j", 0.5, 0, 0.1678], ["Ga", "4h", 0, 0.2302, 0.5], ["Ga", "8l", 0, 0.2595, 0.1589]]}}, "values": {"formation_energy_eV_per_atom": -0.53, "energy_above_hull_meV_per_atom": 73, "cohesive_energy_eV_per_atom": 3.94, "band_gap_eV": 0.0, "states_at_fermi_level_per_eV_per_atom": 0.35, "unenhanced_sommerfeld_coefficient_mJ_per_K2_per_mol_of_atoms": 0.81, "density_g_per_cm3": 9.39, "volume_Å3_per_atom": 15.29, "magnetic_order": "none", "dimensions_of_bonding": 3, "is_polar": false, "nearest_neighbours_Å": {"Pd–Ga": 2.58}, "neighbours": {"Pd1": "8 Ga (4 at 2.58 and 4 at 2.73 Å) and 4 Pd at 3.00 Å [cuboctahedron]", "Pd2": "8 Ga (2 at 2.59, 4 at 2.61 and 2 at 2.69 Å) and 4 Pd (2 at 2.96 and 2 at 3.11 Å) [distorted anticuboctahedron]", "Pd3": "8 Ga (2 at 2.66, 4 at 2.68 and 2 at 2.71 Å) and 6 Pd (2 at 2.96, 2 at 3.00 and 2 at 3.11 Å)", "Ga1": "6 Pd (2 at 2.59, 2 at 2.71 and 2 at 2.73 Å) and 5 Ga (1 at 2.83 and 4 at 2.93 Å)", "Ga2": "7 Pd at 2.58 to 2.69 Å and 3 Ga (2 at 2.93 and 1 at 2.97 Å)"}, "lowest_mixture_of_other_formulas": [{"formula": "PdGa", "space_group": "P2_13", "share_of_atoms": 0.545, "formation_energy_eV_per_atom": -0.656, "structure_is_from": "the Materials Project"}, {"formula": "Pd2Ga3", "space_group": "P-3m1", "share_of_atoms": 0.455, "formation_energy_eV_per_atom": -0.538, "structure_is_by_analogy": true}], "energy_above_that_mixture_meV_per_atom": 73}, "notes_on_the_results": {"notes": ["No lower state came from starting with parallel spins."]}, "run_times": {"relaxation_and_ground_state": ["The learned potential PET-MAD, first guess at the structure, which DFT may not use (11 atoms): 13 s on 4 vCPUs (AMD EPYC).", "r²SCAN single point, 5 runs (11 atoms): from 10 s (192 k-points, light settings) to 32 s (192 k-points, spin-polarised, light settings) on 4 vCPUs (Intel Xeon), summing to 1.9 min.", "r²SCAN relaxation, 2 runs (11 atoms): 19 s (240 k-points, 6 steps) and 30 s (540 k-points, 5 steps) on 16 vCPUs (Intel Xeon).", "r²SCAN single point with band energies (11 atoms, 320 k-points, bands at 210 k-points): 24 s on 16 vCPUs (Intel Xeon).", "Together these used 28 vCPU-minutes."]}}